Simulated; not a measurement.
{"formula": "YZr2Ga", "space_group": "Cmcm", "property": "Bader charges", "method": {"name": "r²SCAN, with Bader's analysis of the density", "program": "our DFT code", "known_error": "In our tests on over 100 crystals, our DFT code's and VASP's mean charges of an element differed by 0.01 e in the median, and by about 0.3 e at most, in perchlorates, where our DFT code's match a calculation with all the electrons."}, "notes": ["Sites are numbered by element in the order of the structure's list, and are given only where an element's atoms differ by 0.05 e or more.", "A Bader charge is not an oxidation state: in a salt it's usually smaller, and in an alloy it also counts how the atoms share the space.", "Our own script averages the atoms' charges, and gives any maximum of the density on a bond between two like atoms of a non-metal or metalloid to those atoms.", "Electrons between the atoms, as in an electride, count as an atom's unless the density has a maximum there."], "structure": {"cell": {"a": 4.311, "b": 20.79, "c": 4.228}, "sites": [["Y", "4c", 0, 0.1938, 0.25], ["Zr", "4c", 0, 0.5562, 0.25], ["Zr", "4c", 0, 0.941, 0.25], ["Ga", "4c", 0, 0.3416, 0.25]], "relaxed_in": "r²SCAN", "starting_structure": "a calculated one from the Alexandria database"}, "values": {"mean_charges_e": {"Y": 1.55, "Zr": 0.25, "Ga": -2.06}, "charges_of_unlike_sites_e": {"Zr1": 0.17, "Zr2": 0.34}, "mean_basin_volumes_Å3": {"Y": 18.4, "Zr": 21.5, "Ga": 33.2}}, "ground_state": {"method": "r²SCAN", "program": "our DFT code", "energy_above_hull_meV_per_atom": 44, "magnetic_order": "none"}, "run_times": {"this_property": ["Our DFT code, r²SCAN single point with Bader charges (8 atoms, 480 k-points): 42 s on 4 vCPUs (AMD EPYC)."]}}